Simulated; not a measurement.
{"formula": "Ca5Y7Al16Cr2Si2O48", "space_group": "P1", "property": "magnetic ground state among collinear orders", "method": {"name": "r²SCAN+U (U = 1 eV on Cr)", "program": "dft", "known_error": "On oxides and halides with a U in our tests, it told rightly whether a magnet has a net moment or is an antiferromagnet in 158 of 184, missed measured ordered moments by 0.3 μB on average, and gave an order to 10 of 11 that really have none. Its competing phases and elements may have used any of our builds. Put on one zero, their energies agreed within 0.13 meV per atom in nine of ten, but about one magnetic run in fifty ended in another state."}, "notes": ["The moments are spins alone, and a site's is that within a sphere whose radius is about 0.4 of its atom's shortest bond.", "A label such as Cr1 counts that element's sites, in the structure's order."], "caution": "Some of these results are doubtful; see the notes after them.", "values": {"magnetic_order": "ferromagnetic", "kind_of_order_is_decided_in_this_method": false, "net_moment_μB_per_formula_unit": 3.0, "magnetisation_T": 0.04, "site_moments_μB": {"Cr1": 1.65, "Cr2": 1.11, "O1": -0.06, "O5": -0.05, "O35": -0.03, "O38": -0.04, "O43": -0.03, "O46": -0.04}, "list_of_orders": [{"order": "parallel spins", "energy_meV_per_magnetic_atom": 0}, {"order": "spins opposed in none of the Cr1–Cr2 pairs at 5.93 Å, none at 6.09 Å, none at 8.35 Å and all at 8.49 Å", "energy_meV_per_magnetic_atom": 0.1}, {"order": "spins opposed in none of the Cr1–Cr2 pairs at 5.93 Å, none at 6.09 Å, all at 8.35 Å and none at 8.49 Å", "energy_meV_per_magnetic_atom": 0.1}, {"order": "spins opposed in none of the Cr1–Cr2 pairs at 5.93 Å, none at 6.09 Å, all at 8.35 Å and all at 8.49 Å", "energy_meV_per_magnetic_atom": 0.2}, {"order": "spins opposed in all of the Cr1–Cr2 pairs at 5.93 Å, none at 6.09 Å, none at 8.35 Å and all at 8.49 Å", "energy_meV_per_magnetic_atom": 5.5}]}, "structure": {"cell": {"a": 10.391, "b": 10.394, "c": 10.425, "alpha": 109.4, "beta": 109.49, "gamma": 109.46}, "sites": [["Ca", "1a", 0, 0, 0], ["Ca", "1a", 0.003, 0.3866, 0.1351], ["Ca", "1a", 0.1223, 0.7496, 0.1284], ["Ca", "1a", 0.129, 0.2592, 0.6297], ["Ca", "1a", 0.2449, 0.8786, 0.8772], ["Y", "1a", 0.2476, 0.7617, 0.5067], ["Y", "1a", 0.4983, 0.506, 0.0016], ["Y", "1a", 0.5001, 0.3777, 0.6276], ["Y", "1a", 0.6208, 0.0071, 0.8813], ["Y", "1a", 0.6323, 0.5144, 0.3804], ["Y", "1a", 0.7531, 0.8861, 0.3801], ["Y", "1a", 0.7518, 0.2598, 0.5036], ["Al", "1a", 0.0005, 0.8766, 0.6293], ["Al", "1a", 0.0018, 0.5079, 0.505], ["Al", "1a", 0.1264, 0.0075, 0.3843], ["Al", "1a", 0.1338, 0.5141, 0.8854], ["Al", "1a", 0.2567, 0.2582, 0.0068], ["Al", "1a", 0.3744, 0.6398, 0.7558], ["Al", "1a", 0.3749, 0.1338, 0.7552], ["Al", "1a", 0.378, 0.6323, 0.2542], ["Al", "1a", 0.5007, 0.0049, 0.5058], ["Al", "1a", 0.5041, 0.8826, 0.1275], ["Al", "1a", 0.6229, 0.7547, 0.6271], ["Al", "1a", 0.6294, 0.2602, 0.1298], ["Al", "1a", 0.7531, 0.3871, 0.8812], ["Al", "1a", 0.8757, 0.6307, 0.7532], ["Al", "1a", 0.8796, 0.1352, 0.2626], ["Al", "1a", 0.8819, 0.6315, 0.2528], ["Cr", "1a", 0.3673, 0.1208, 0.2474], ["Cr", "1a", 0.8831, 0.1379, 0.7622], ["Si", "1a", 0.2506, 0.3838, 0.3813], ["Si", "1a", 0.7506, 0.7582, 0.0025], ["O", "1a", 0.0555, 0.2127, 0.9461], ["O", "1a", 0.0673, 0.6445, 0.8686], ["O", "1a", 0.07, 0.2396, 0.2552], ["O", "1a", 0.0758, 0.8132, 0.3381], ["O", "1a", 0.181, 0.0196, 0.2401], ["O", "1a", 0.1863, 0.5478, 0.0764], ["O", "1a", 0.1947, 0.9353, 0.6696], ["O", "1a", 0.197, 0.6494, 0.6518], ["O", "1a", 0.2566, 0.1125, 0.054], ["O", "1a", 0.2676, 0.5274, 0.3442], ["O", "1a", 0.2827, 0.5189, 0.8357], ["O", "1a", 0.2835, 0.1553, 0.5747], ["O", "1a", 0.298, 0.2524, 0.8564], ["O", "1a", 0.3013, 0.4401, 0.5667], ["O", "1a", 0.3625, 0.8088, 0.3602], ["O", "1a", 0.3645, 0.9393, 0.1437], ["O", "1a", 0.3826, 0.3311, 0.3684], ["O", "1a", 0.4009, 0.4531, 0.1589], ["O", "1a", 0.4607, 0.0181, 0.6592], ["O", "1a", 0.4613, 0.8352, 0.9357], ["O", "1a", 0.4768, 0.7547, 0.6762], ["O", "1a", 0.4818, 0.1219, 0.935], ["O", "1a", 0.4959, 0.1519, 0.456], ["O", "1a", 0.4998, 0.7325, 0.174], ["O", "1a", 0.5571, 0.338, 0.8361], ["O", "1a", 0.5662, 0.6258, 0.8598], ["O", "1a", 0.5723, 0.2537, 0.2743], ["O", "1a", 0.5798, 0.7164, 0.4352], ["O", "1a", 0.6693, 0.6067, 0.6313], ["O", "1a", 0.6798, 0.4566, 0.175], ["O", "1a", 0.6962, 0.0364, 0.2775], ["O", "1a", 0.6997, 0.054, 0.5571], ["O", "1a", 0.755, 0.4279, 0.7296], ["O", "1a", 0.7592, 0.7167, 0.144], ["O", "1a", 0.7732, 0.9559, 0.7702], ["O", "1a", 0.776, 0.2062, 0.1379], ["O", "1a", 0.7905, 0.941, 0.0563], ["O", "1a", 0.7922, 0.2274, 0.8651], ["O", "1a", 0.8528, 0.5127, 0.5507], ["O", "1a", 0.8555, 0.7343, 0.4293], ["O", "1a", 0.8755, 0.74, 0.9475], ["O", "1a", 0.8922, 0.5307, 0.074], ["O", "1a", 0.9511, 0.0298, 0.6424], ["O", "1a", 0.9544, 0.3126, 0.4552], ["O", "1a", 0.9705, 0.0458, 0.3718], ["O", "1a", 0.9738, 0.3121, 0.7432], ["O", "1a", 0.9813, 0.8234, 0.7663], ["O", "1a", 0.9954, 0.5552, 0.3571]], "relaxed_in": "r²SCAN+U (U = 1 eV on Cr)", "starting_structure": "a calculated one from the Materials Project"}, "ground_state": {"method": "r²SCAN+U", "program": "dft", "energy_above_hull_meV_per_atom": 32}, "notes_on_the_results": {"notes": ["By their coarse meshes of k-points, the list's energies can be several meV off.", "The magnetic order is undecided, since the lowest states are too close to rank with confidence. One of them has opposed spins and no net moment, and the values are for another.", "This is the lowest state found from 22 collinear starts. The list's distances and energies, per Cr, are from rougher runs with fewer k-points, on the structure relaxed from parallel spins. With the full k-points, and relaxed only where that promised a gain, the best other state lies 0.1 meV per Cr higher. The list leaves out further states, from +1.0 up.", "The electrons with a U may settle in several states, and this is the lowest that a search found in this cell.", "In our tests on oxides of tetravalent or pentavalent Cr, so narrow a gap in r²SCAN with a U was typically a quarter of HSE06's. So it may be several times too narrow, though the only one that we could set against measurement was too wide."]}}